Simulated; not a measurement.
{"formula": "Ce6TiSi2S14", "space_group": "P3", "property": "effective masses", "method": {"name": "r²SCAN without spin–orbit coupling or phonons, as the bare bands' conductivity masses, averaged over each edge's carriers at 300 K", "program": "The DFT code and BoltzTraP2 26.3.1"}, "notes": ["A carrier's mass is the harmonic mean over directions.", "The distance to the next band is the least at one k-point, among the states within 0.1 eV of the edge.", "A density-of-states mass is that of one band with both spins which would hold as many carriers.", "The moments are held in their order, which a real crystal may have lost at 300 K. Another order, even of nearly the same energy, can halve or double a heavy mass.", "Coordinates of k are in the reciprocal axes of the conventional cell.", "The remaining notes are on the crystal's structure and ground state.", "r²SCAN leaves the 4f electron of trivalent Ce at the Fermi level, which can make an insulator a metal. A partly filled 4f shell has several states in r²SCAN, and a calculation can end in one that is up to 0.1 eV per atom above the lowest.", "Beside the open 4f shell of trivalent Ce, Eu or Yb, the gap in r²SCAN usually opens at the 4f levels, and was 4 to 8 times too narrow in our tests on five oxides.", "r²SCAN can choose the wrong magnetic order, or give one to a crystal that really has none."], "caution": "Some of these results are doubtful; see the notes after them.", "values": {"electron_mass_mₑ": 3.5, "electron_masses_by_direction_mₑ": {"in the ab plane": 4.1, "along c": 2.7}, "electron_density_of_states_mass_mₑ": 2.3, "effective_density_of_conduction_states_at_300_K_per_cm3": 8.9e+19, "conduction_bottom_at": "near k = (0.67, −0.33, 0.01)", "distance_to_the_next_conduction_band_of_its_spin_eV": 0.02, "distance_to_the_conduction_bottom_of_the_other_spin_eV": 0.27, "hole_mass_mₑ": 9.1, "hole_masses_by_direction_mₑ": {"in the ab plane": 14, "along c": 5.2}, "hole_density_of_states_mass_mₑ": 5.0, "effective_density_of_valence_states_at_300_K_per_cm3": 2.8e+20, "valence_top_at": "near k = (0.33, 0.33, 0.15)", "distance_to_the_next_valence_band_of_its_spin_eV": 0.0, "distance_to_the_valence_top_of_the_other_spin_eV": 1.72}, "structure": {"cell": {"a": 10.258, "c": 5.771}, "sites": [["Ce", "3d", 0.1254, 0.3564, 0], ["Ce", "3d", 0.3579, 0.2326, 0.5031], ["Ti", "1a", 0, 0, 0.2693], ["Si", "1b", "1/3", "2/3", 0.4125], ["Si", "1c", "2/3", "1/3", 0.9197], ["S", "1b", "1/3", "2/3", 0.776], ["S", "1c", "2/3", "1/3", 0.2832], ["S", "3d", 0.0822, 0.2404, 0.5038], ["S", "3d", 0.1136, 0.5884, 0.274], ["S", "3d", 0.2405, 0.1554, 0.0315], ["S", "3d", 0.5241, 0.1138, 0.7809]], "relaxed_in": "r²SCAN", "starting_structure": "a guess, made by putting other elements into another crystal's structure, and relaxing or resizing it with learned potentials"}, "ground_state": {"method": "r²SCAN", "program": "dft", "energy_above_hull_meV_per_atom": 0, "magnetic_order": "ferromagnetic", "kind_of_order_is_decided_in_this_method": false}, "notes_on_the_results": {"notes": ["HSE06 puts the valence top at M, so the holes' masses may differ from these.", "The gap of these bands, 0.50 eV, is well under HSE06's, 1.11, but HSE06 can overstate the gaps of such compounds, so either may be the nearer.", "The real crystal may be a metal, without these band edges.", "The conduction band may be cerium's 4f, which r²SCAN misplaces.", "The remaining notes are on the crystal's structure and ground state.", "The magnetic order is undecided, since the lowest states are too close to rank with confidence."], "on_the_method": {"known_error": "We have no test on magnets or on bands as narrow as its electrons' and holes', whose masses depend strongly on the functional, and whose real carriers often hop as small polarons."}}, "run_times": {"this_property": ["r²SCAN single point with band energies, with its SCF unconverged, 5 runs (23 atoms, 112 k-points, spin-polarised): from 15 min (bands at 22 k-points) to 38 min (bands at 320 k-points) on 16 vCPUs, summing to 2.2 h.", "r²SCAN single point with band energies, 5 runs (23 atoms, 112 k-points, spin-polarised): from 22 min (bands at 117 k-points) to 51 min (bands at 320 k-points) on 16 vCPUs (Intel Xeon), summing to 3.1 h.", "BoltzTraP2, band interpolation and Boltzmann transport (23 atoms, 29 bands, 230 irreducible k-points): 8 s on 4 vCPUs (AMD EPYC).", "Together these used 85 vCPU-hours."]}}